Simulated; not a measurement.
{"formula": "KCr3S5", "space_group": "C2/m", "property": "orbital make-up of the electronic states", "method": {"name": "r²SCAN, with Löwdin's projections of the states", "program": "our DFT code", "known_error": "In our tests on 61 crystals, our DFT code and VASP agreed within 0.05 eV on a centre and 1 point on a share nine times in ten, but another choice of orbitals often changes a share by 10 to 60% of itself, and typically moves a centre by 0.1 eV, or by 0.3 for an early metal's d and 0.7 for a metal's p."}, "notes": ["Our DFT code projects the states on free atoms' orbitals, made orthogonal by Löwdin's method, and our own script averages over energy, so counts and shares are approximate.", "A shell's centre is the mean energy of the middle 80% of its filled states, over all its element's atoms, and its marks are the means around their 10% and 90% points. Its count includes its share of the bonds, so a formally empty shell has one too.", "Energies are from the valence-band top, and states are counted down to −17 eV. A shell may have gaps between its marks, so its centre is a mean and needn't be a level. Weight in a distant band can pull a mark far out, and the centre too.", "The shares of the highest filled and the lowest empty state are means over any states that are degenerate with them. Those within 0.3 eV can differ, since a flatter band nearby can outweigh that state.", "The rest of the states lies in shells that aren't named, such as most elements' outer s, or in no orbital, as between the atoms. Most metals' empty p shells aren't projected on, so their neighbours' counts and shares take in part of that weight.", "The remaining notes are on the crystal's structure and ground state.", "r²SCAN can choose the wrong magnetic order, or give one to a crystal that really has none."], "caution": "The crystal's structure or ground state is in some doubt; see the notes after the results.", "structure": {"cell": {"a": 19.297, "b": 3.523, "c": 12.169, "beta": 123.39}, "sites": [["K", "4i", 0.2463, 0, 0.327], ["Cr", "2a", 0, 0, 0], ["Cr", "2c", 0, 0, 0.5], ["Cr", "4i", 0.3368, 0, 0.1119], ["Cr", "4i", 0.4827, 0, 0.7273], ["S", "4i", 0.0737, 0, 0.8909], ["S", "4i", 0.0959, 0, 0.4234], ["S", "4i", 0.2433, 0, 0.8827], ["S", "4i", 0.4176, 0, 0.8455], ["S", "4i", 0.4251, 0, 0.3494]], "relaxed_in": "r²SCAN", "starting_structure": "a calculated one from the Materials Project"}, "values": {"filled_shells": {"K 3p": {"electrons_per_atom": 6.0, "centre_eV": -13.82, "lower_mark_eV": -14.1, "upper_mark_eV": -13.5}, "Cr 3d": {"electrons_per_atom": 4.7, "centre_eV": -2.14, "lower_mark_eV": -5.3, "upper_mark_eV": -0.6}, "S 3p": {"electrons_per_atom": 4.8, "centre_eV": -2.86, "lower_mark_eV": -4.9, "upper_mark_eV": -0.8}}, "shares_within_0.3_eV_of_the_valence_band_top_percent": {"S 3p": 64, "Cr 3d": 33, "the rest": 3}, "shares_within_0.3_eV_of_the_conduction_band_bottom_percent": {"Cr 3d": 68, "S 3p": 22, "the rest": 9}, "shares_of_the_highest_filled_state_percent": {"S 3p": 64, "Cr 3d": 32, "the rest": 4}, "shares_of_the_lowest_empty_state_percent": {"Cr 3d": 70, "S 3p": 20, "the rest": 9}}, "ground_state": {"method": "r²SCAN", "program": "our DFT code", "energy_above_hull_meV_per_atom": 0, "magnetic_order": "antiferromagnetic"}, "notes_on_the_results": {"notes": ["The highest energy at which K 3p holds most of the states is −13.60 eV, with no empty range between that and the next filled states.", "The remaining notes are on the crystal's structure and ground state.", "In its magnetic order, a distortion shifts atoms by up to 0.04 Å, which is averaged out in the structure that is given.", "Without a U, the gap in r²SCAN of a compound with moments on an open d shell can be several times too narrow."]}, "run_times": {"this_property": ["Our DFT code, r²SCAN single point with density of states (36 atoms, 7×7×7 k-mesh, 16×16×16 k-mesh for the density of states, spin-polarised): 90 min on 16 vCPUs (AMD EPYC)."]}}